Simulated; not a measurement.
{"film": "IrSi", "face": "IrSi(011)", "precursor": "IrCp(CO)2", "co_reactants": ["Si2Cl6", "H2"], "abbreviations": {"CpH": "cyclopentadiene, C5H6", "Cp": "cyclopentadienyl, C5H5"}, "about": "A calculated cycle of thermal atomic layer deposition (ALD), in growth on one face of the film itself, so it says nothing of nucleation on another material. Its values are calculated, and use a measurement only where they say so. The precursor and the process may never have been tried, and volatility wasn't calculated. * marks an adsorbed species, (g) a gas and (s) a solid. Formulas show which atoms are joined, and no multiple bonds.", "caveat": "In rev-vdW-DF2's tests of this slab with Cl, CO and an adatom, a finer k-mesh than the energies' moved an energy of adsorption by up to 0.03 eV (1.6%), and more held layers by 0.07 eV (4.1%), where the percentages are of those energies' mean size.", "series": ["Thermal ALD on IrSi(011) with Si2Cl6 and then H2, in which the metal's precursor changes", "Thermal ALD on IrSi(011) from IrCp(CO)2, in which the co-reactant changes", "Thermal ALD from IrCp(CO)2 and Si2Cl6 and then H2, in which the film or its face changes"], "conditions": "IrCp(CO)2 at 10 Pa for 2 s, then Si2Cl6 at 100 Pa for 10 s, then H2 at 100 Pa for 10 s, each followed by 5 s in vacuum.", "method": {"slab": "The slab was cut from the crystal at rev-vdW-DF2's lattice (a = 5.556, b = 3.295, c = 6.265 Å), and is 7.4 Å thick, with its lowest 50% of atoms held and Si outermost. In rev-vdW-DF2 it had the lowest surface energy, by only 1 to 3%, of 38 endings of 9 low-index faces that aren't polar, each in its smallest cell, at chemical potentials midway between those of the film's equilibria with its two neighbouring solids.", "dft": "Plane-wave PAW DFT in our DFT code. Each adsorbed fragment and each step was calculated alone on a slab about 11 to 14 Å wide. Learned potentials proposed poses and paths, and rev-vdW-DF2 gave the structures and the adsorbates' harmonic vibrations. r²SCAN+rVV10, optB88-vdW and RPBE are single points on those. optB88-vdW is close kin to rev-vdW-DF2, so their agreement shows little. RPBE has no dispersion, and can leave a molecule unbound on those structures, which acts as a false barrier to its landing, so its kinetics means little for bulky precursors.", "network": "The steps were listed by rule: the loss of each ligand, the scissions of small fragments, chosen transfers of H and of ligands, and the ways to volatile products. A step outside that list may be faster. A metal complex or silane that any of our cycles doses is taken only in the pose in which it lands, even where a step makes it on the face. Some have a form that is lower by 0.2 to about 2 eV, so such a step can be far too slow. A larger ligand breaks down only by the one or two routes that a rough search with the learned potential PET-MAD found easiest, and takes H in one order. That choice matters: for one Ru precursor, adding other cycles' carbon fragments cut the growth 7 to 600 times, and the precursor's own deposition thousands of times.", "rates": "Harmonic transition-state theory, on the adsorbates' own modes less a saddle's lowest, with those under 50 cm⁻¹ raised to that, and ideal gases with their full entropy. There's no tunnelling, and equivalent paths count once. Diffusion and a molecule's landing in its adsorbed state are assumed to have no barrier. An atom joins or leaves a solid, with no barrier, as a bare adatom. On a flat face a lone one usually lies well above the solid, so the last ligand may leave more easily at a real step or island. A metal atom can also do so with one of the face's O, as at a kink, and in a further run with one halogen. Either can give etching, which may or may not be real. Where DFT's layers of a compound film's own elements, or of Al or Zn, gather into islands, atoms also pass straight between those and the solids, which can speed etching as well as growth, though a step's values are a lone adatom's. Other atoms first have to leave theirs.", "simulation": "Our own mean-field rate equations, with 15 sites a nm² and nothing fitted to measurements, ran from the clean face for up to 100 cycles. Residues can go on building up for thousands, so even a growth that isn't marked as still changing may later fall, or stop. By-products never return, one with a metal, Si or B but no C or H leaves no faster than its vapour pressure in that functional allows (where it isn't also a reactant, and the calculated solids and 100 Pa of O2 can make it up; RPBE's is often many powers of ten above the others', and can give false etching), and the face keeps its structure. In a cycle, residues stay on top and block the face, and a solid that their chemical potentials favour is only noted. The precursor was also run by itself, on the steps that all its cycles on this face share, and once more with its metal's carbides, nitrides, oxides and phosphides free to grow and one atomic layer of the film within reach. Any carbon of its own can also become graphite, with no barrier, in a third such run, and in no other. In those three its own O, and its N except on a nitride, are crowded as its other fragments are. No other solid has a surface of its own, so the model can miss the growth of an oxide that ends a real window. The cycles ended sooner only where they repeated exactly, or were very slow to integrate. Any others are marked as still changing if their deposit varied by over 5% plus 0.005 atoms a nm² in the last 30, unless they swing. A swing's mean can depend on the time steps. The metal and each calculated compound of the film's two elements can grow, with no barrier to nucleation or to mixing, though a bare metal atom reaches a compound only through its pure solid, and one atomic layer of the earlier film can react in each cycle, or in the whole of a reactant's run by itself. Many windows rest on that depth. Si or B that nothing takes up stays adsorbed, so its dose limits itself by assumption. Bare foreign adatoms that are under 1e-20 a site name no solid, unless the face also holds islands of them, or bare carbon chains. A gas whose solids weren't calculated is assumed to have another halide's vapour pressure: IrCl3 takes IrI3's. In rev-vdW-DF2 at 300 °C, 37 pairs of one metal's like chlorides, bromides and iodides, of which at least one was under 100 Pa, differed by a mean 0.8 powers of ten (6% of the free energy of vaporisation), and Mo's and Rh's fluorides by up to 4.", "crowding": "A fragment's binding weakens as in DFT's layers of it, or of one with the same two or more atoms other than H, and steeply beyond the densest, which a small cell can make too sharp for a large ligand. Any other, and NH3, is raised by the layer's spreading pressure times its van der Waals footprint, and if it's volatile by at most its binding. Any attraction in DFT's layers is left out, unless single atoms gather into islands. A gas with a calculated vapour pressure counts as volatile above 1e-4 Pa, a sharp switch that can itself start or stop the growth. Only this cycle's own layers lend their curves, so another cycle on this face may crowd the same fragment differently. A molecule that may lie on top of the layer takes almost no room, so one that evaporates slowly can pile up past a layer. A metal complex's saddle is raised as its reactants are, and any other by the mean of its two sides. There are no hydrogen bonds between unlike species, so NH3 and H2O are hindered too much. In 5678 of our rev-vdW-DF2 calculations of a fragment or a saddle in a layer of another, made after this rule was chosen, the mean rise was 0.52 eV, and 0.80 eV by this rule, whose mean error was 0.50 eV (77% of the rises' mean size). 40% of those layers were of O, CO, Cl or F, and 75% on pure metals. A full layer can jam, since a step's products need their whole size in it, which can give a false lack of growth. Growth can be very sensitive to those sizes: making one residue 7% smaller cut one cycle's a hundredfold, and giving fragments that differ only in H their own sizes, in place of one, moved some onsets by over 200 K, in several functionals alike. The model also assumes that H crowds only H, that bare metal atoms crowd only each other, that a co-reactant's own O, N, halogen, Si, B, Al or Zn species crowd only each other (but for O beside a halide or oxide precursor), and that all the rest crowd each other. In DFT's layers those groups do crowd each other. The assumption stands in for a real layer's defects and for reactions on top of it, so the groups' amounts can add up to more than a real face holds. One further run has a single group. Where a layer was calculated in two cells, and its lone fragment binds more strongly in the wider one than in the narrower, that gain is left out, as is any smaller repulsion."}, "checks_against_measurements": ["This model missed our pass mark against published processes (70% of each outcome right, and temperatures within 50 K, better than guessing their median and 75% in order). So did an earlier version, whose cases guided its changes. It ran at its own doses, on flat faces, and is fitted to no case, but wasn't built blind to any. Growth counted, self-limited or not, at any temperature that the paper tried, unless one foreign solid stayed favoured. The figures are rev-vdW-DF2's. Its new cases are too few for a pass. Of 6 processes that grew the metal, it grew it in 3, but all of those are just old cases with one more dose. In 6 that grew an oxide or a nitride, it grew no metal, but nothing else either. For 7 precursors, its temperatures of decomposition were a mean 219 K from the published ones (42% of the absolute temperature; +162 K with its sign), or 120 K (23%; +40 K) if their carbon can become graphite, against 85 K for guessing their median. Many of the published ones are only upper bounds, and one is disputed. On the old cases, which are no test of the changes, it grew the metal in 19 of the 24 that did (RPBE in 4, and rev-vdW-DF2 in 2 if every adsorbate crowds every other), and wrongly in 3 of the 11 that didn't. It was off by 78 K (16%; +58 K) in 18 lowest reported temperatures of growth, against 47 K for guessing, and by 267 K (50%; +255 K) in 8 of decomposition, or 126 K (24%; +37 K) with graphite, against 86 K. Temperatures outside 50 to 650 °C count as those ends, and without graphite 9 of the 15 precursors didn't decompose below 650 °C. Most of the processes that grew the metal burn the ligands of Ru, Rh or Ir, and none confirms the model's growth from a chloride, or of a silicide or an aluminide.", "Against the tabulated enthalpies of 26 whole reactions of 12 precursors (halides, carbonyls and RuO₄), for each molecule of precursor, the mean absolute error was 1.57 eV (47% of the mean size) in rev-vdW-DF2, 1.59 (47%) in r²SCAN+rVV10, 1.94 (57%) in optB88-vdW and 1.76 (52%) in RPBE. Every one was too far uphill in every method, so the methods' spread doesn't show this error. VASP repeated three of them in all but RPBE, and was a further 0.05 to 0.36 eV uphill (2% to 13% of the error). In rev-vdW-DF2, 93 differences between them of over 0.3 eV (5.1 on average) were 15% off, and 95% had the right sign. So rev-vdW-DF2 missed our pass mark (0.5 eV and 15%). For 3 that burn two precursors' ligands, the mean absolute error was 5.53 eV (8.9% of the mean size) in rev-vdW-DF2, 4.46 (7.1%) in r²SCAN+rVV10, 5.67 (9.1%) in optB88-vdW and 4.88 (7.8%) in RPBE. So rev-vdW-DF2 missed our pass mark (the same).", "Against 15 barriers of small molecules on Ru, Rh, Ir and NiAl, derived from measurements (three are those of functionals that match molecular beams, one of them RPBE), the mean absolute error was 0.41 eV (46% of the mean size) in rev-vdW-DF2, 0.50 (55%) in r²SCAN+rVV10, 0.35 (39%) in optB88-vdW and 0.16 (18%) in RPBE. On average rev-vdW-DF2 put the 7 from the gas 0.56 eV (77%) too low, the 5 splittings on the surface 0.29 eV (31%) too low and the 3 recombinations 0.28 eV (22%) too high. In rev-vdW-DF2, 29 differences between them of over 0.2 eV (0.87 on average) were 58% off, and 86% had the right sign. So rev-vdW-DF2 missed our pass mark (0.2 eV and 25%, with differences under 50% off and 85% right in sign). RPBE met it. Trends between faces are barely tested. No measured case had a halogen, a precursor or a large ligand, or was on Mo or a silicide.", "Against 9 binding energies of H, O and small molecules on Ru, Rh and Ir, derived from measurements, the mean absolute error was 0.33 eV (29% of the mean size) in rev-vdW-DF2, 0.49 (43%) in r²SCAN+rVV10, 0.33 (29%) in optB88-vdW and 0.29 (25%) in RPBE. In rev-vdW-DF2, all of them were too strong. RPBE's error is mostly that of NH₃ and two alkanes, which it binds too weakly or not at all. In rev-vdW-DF2, 7 differences between them of over 0.2 eV (0.61 on average) were 25% off, and 100% had the right sign. So rev-vdW-DF2 missed our pass mark (0.2 eV and 25%, with differences under 50% off and 85% right in sign). Trends between faces are barely tested. No measured case had a halogen, a precursor or a large ligand, or was on Mo or a compound."], "this_network": {"fragments": 86, "steps": {"with a saddle": 114, "with no saddle on their lowest proposed path": 8, "with an estimated top": 4, "dropped, since a fragment of theirs falls apart by itself": 1}, "layers": 18}, "how_steps_are_given": "Each functional's list is the reaction energy and the barrier (electronic, in eV), and log10 of the rate constant per second at 200, 300 and 400 °C. All are for the bare face, and count from reactants that lie apart, so crowding changes them. A rate is the constant times each reactant's coverage, and a landing's is for one site at its dose's pressure. The bonds and the prefactor are rev-vdW-DF2's, and the prefactor goes with the electronic barrier at 300 °C. The lists of fastest steps rank only scissions, chosen transfers and desorption, and not additions or most other reverse steps, which may be faster.", "cycle": {"simulation": "rev-vdW-DF2's at 350 °C", "outcome": "self-limited growth, off the film's composition, with solid C favoured", "its last cycle's balance for each Ir atom, to two figures, without traces but with side reactions, which an endless supply of gas can make huge": "IrCp(CO)2(g) + 0.078 Si2Cl6(g) + 0.82 H2(g) → 0.15 Ir3Si(s) + 0.54 Ir(s) + 0.88 CpH(g) + 0.062 CH2CHCCH(g) + 0.055 CH3CHCH2(g) + 0.063 C2H4(g) + 2 CO(g) + 0.47 HCl(g)", "route": "One closed route along that cycle's net flows, for one unit of Ir. Others run beside it, so its net reaction needn't be the balance. On balance this route takes up no Si2Cl6.", "net": {"reaction": "IrCp(CO)2(g) + 1/2 H2(g) → Ir(s) + CpH(g) + 2 CO(g)", "electronic energy, and free energy at 200, 300 and 400 °C with each gas at 1 bar, in eV": {"rev-vdW-DF2": [1.17, 0.04, -0.18, -0.4], "r²SCAN+rVV10": [1.28, 0.16, -0.07, -0.29], "optB88-vdW": [1.11, -0.01, -0.24, -0.46], "RPBE": [1.24, 0.11, -0.11, -0.33]}, "agreement": "The functionals agree on the sign at 300 °C, where they differ by up to 0.17 eV, or 113% of its mean size.", "by_other_methods": {"about": "Enthalpy at 298 K, partly from measurement. The gases and the solid's free atoms are in each method, in Gaussians, with rev-vdW-DF2's vibrations. The atoms condense by their elements' measured enthalpies of sublimation (CRC Handbook, 2000), and a compound forms from its elements in rev-vdW-DF2. It has no spin–orbit coupling, whose lowering of a heavy atom would put deposition further downhill. No rate or simulation uses it. Against the tabulated enthalpies of 12 reductions of gaseous halides and oxides by H₂, the mean absolute error was 0.46 eV (20% of the mean size) in ωB97M-V, 0.55 (23%) in ωB97M(2) and 0.35 (15%) in CCSD(T). So ωB97M-V missed our pass mark (0.5 eV and 15%). On the 26 reactions by which the slabs' methods were checked, the mean absolute error was 0.72 eV (21% of the mean size) in ωB97M-V, 0.85 (25%) in ωB97M(2) and 0.32 (9.4%) in CCSD(T). On the 3 that burn ligands, the mean absolute error was 1.68 eV (2.7% of the mean size) in ωB97M-V, 1.68 (2.7%) in ωB97M(2) and 0.32 (2.1%) in CCSD(T) (on the 1 that gave a value). No scored case had Rh or Ir.", "enthalpy_at_25_°C_eV": {"CCSD(T)": 0.96, "ωB97M-V": 0.71, "ωB97M(2)": 1.57}}}, "doses": [{"dose": "IrCp(CO)2", "sum": "IrCp(CO)2(g) → Ir(s) + 1/2 CpH(g) + 1/2 cyclo[CCHCHCHCH]* + 2 CO(g)", "steps": [{"step": "IrCp(CO)2(g) → IrCp(CO)2*", "rev-vdW-DF2": [-2.42, 0.0, 3.7, 3.6, 3.6], "r²SCAN+rVV10": [-3.06, 0.0, 3.7, 3.6, 3.6], "optB88-vdW": [-2.03, 0.0, 3.7, 3.6, 3.6], "RPBE": [-0.28, 0.0, -1.1, -1.5, -1.8]}, {"step": "IrCp(CO)2* → Ir(CO)2* + (Cp)*", "rev-vdW-DF2": [-0.82, 0.27, 12.1, 12.6, 13.0], "r²SCAN+rVV10": [-0.71, 0.46, 10.0, 10.9, 11.5], "optB88-vdW": [-1.1, 0.08, 13.0, 13.1, 13.1], "RPBE": [-1.32, 0.03, 13.0, 13.1, 13.1], "bonds_at_the_saddle": "Ir–C 2.60 Å", "log10_prefactor": 15.0}, {"step": "Ir(CO)2* → Ir(CO)* + CO*", "rev-vdW-DF2": [0.51, 1.22, -0.7, 1.5, 3.1], "r²SCAN+rVV10": [0.63, 1.43, -2.9, -0.3, 1.6], "optB88-vdW": [0.49, 1.14, 0.1, 2.2, 3.7], "RPBE": [0.55, 1.2, -0.5, 1.7, 3.2], "bonds_at_the_saddle": "Ir–C 3.02 Å", "log10_prefactor": 12.3}, {"step": "Ir(CO)* + (Cp)* → IrCp(CO)*", "rev-vdW-DF2": [0.11, 0.47, 7.5, 8.4, 9.0], "r²SCAN+rVV10": [0.15, 0.38, 8.5, 9.2, 9.6], "optB88-vdW": [0.21, 0.62, 5.9, 7.0, 7.8], "RPBE": [0.45, 0.65, 5.6, 6.8, 7.6], "bonds_at_the_saddle": "Ir–C 2.47 Å", "log10_prefactor": 12.5}, {"step": "IrCp(CO)* → Ir(Cp)* + CO*", "note": "Its lowest proposed path had no saddle. Any further barrier is the height of a pose on that path over the lowest one.", "rev-vdW-DF2": [-0.46, 0.0, 13.0, 13.1, 13.1], "r²SCAN+rVV10": [-0.66, 0.0, 13.0, 13.1, 13.1], "optB88-vdW": [-0.45, 0.0, 13.0, 13.1, 13.1], "RPBE": [-1.1, 0.0, 13.0, 13.1, 13.1], "log10_prefactor": 13.1}, {"step": "Ir(Cp)* → Ir(cyclo[CCHCHCHCH])* + H*", "rev-vdW-DF2": [0.48, 1.57, -3.1, -0.4, 1.5], "r²SCAN+rVV10": [0.53, 1.74, -5.0, -2.0, 0.1], "optB88-vdW": [0.52, 1.59, -3.3, -0.6, 1.3], "RPBE": [0.98, 1.93, -7.0, -3.6, -1.3], "bonds_at_the_saddle": "C–H 1.49 Å", "log10_prefactor": 13.4}, {"step": "Ir(cyclo[CCHCHCHCH])* → Ir* + cyclo[CCHCHCHCH]*", "rev-vdW-DF2": [1.16, 1.57, -3.7, -0.8, 1.2], "r²SCAN+rVV10": [1.21, 1.79, -6.0, -2.7, -0.4], "optB88-vdW": [1.08, 1.45, -2.4, 0.3, 2.1], "RPBE": [1.18, 1.66, -4.6, -1.5, 0.6], "bonds_at_the_saddle": "Ir–C 2.97 Å", "log10_prefactor": 13.1}, {"step": "cyclo[CCHCHCHCH]* + H* → (Cp)*", "times": "1/2", "rev-vdW-DF2": [-0.3, 0.68, 6.0, 7.2, 8.0], "r²SCAN+rVV10": [-0.12, 1.02, 2.4, 4.3, 5.6], "optB88-vdW": [-0.42, 0.59, 7.0, 8.0, 8.8], "RPBE": [-0.39, 0.72, 5.5, 6.8, 7.8], "bonds_at_the_saddle": "C–H 1.54 Å", "log10_prefactor": 13.2}, {"step": "(Cp)* + H* → CpH*", "times": "1/2", "rev-vdW-DF2": [-0.41, 0.57, 7.0, 8.1, 8.8], "r²SCAN+rVV10": [-0.36, 0.68, 5.9, 7.1, 8.0], "optB88-vdW": [-0.42, 0.64, 6.4, 7.5, 8.3], "RPBE": [-0.34, 0.73, 5.4, 6.7, 7.6], "bonds_at_the_saddle": "C–H 1.60 Å", "log10_prefactor": 13.1}, {"step": "CpH* → CpH(g)", "times": "1/2", "rev-vdW-DF2": [1.88, 1.88, -0.7, 2.7, 5.0], "r²SCAN+rVV10": [2.28, 2.28, -4.9, -0.8, 2.0], "optB88-vdW": [1.73, 1.73, 0.9, 4.0, 6.1], "RPBE": [0.68, 0.68, 12.1, 13.1, 13.1], "log10_prefactor": 19.2}, {"step": "CO* → CO(g)", "times": "2", "rev-vdW-DF2": [1.51, 1.51, 0.9, 3.5, 5.4], "r²SCAN+rVV10": [1.62, 1.62, -0.3, 2.5, 4.5], "optB88-vdW": [1.44, 1.44, 1.6, 4.1, 5.9], "RPBE": [1.07, 1.07, 5.5, 7.3, 8.6], "log10_prefactor": 16.8}, {"step": "Ir* → Ir(s)", "reaction_energy_eV": {"rev-vdW-DF2": -1.2, "r²SCAN+rVV10": -1.33, "optB88-vdW": -1.1, "RPBE": -1.08}}]}, {"dose": "H2", "sum": "1/2 cyclo[CCHCHCHCH]* + 1/2 H2(g) → 1/2 CpH(g)", "steps": [{"step": "H2(g) → H2*", "times": "1/2", "rev-vdW-DF2": [-0.06, 0.0, 5.8, 5.7, 5.7], "r²SCAN+rVV10": [-0.07, 0.0, 5.8, 5.7, 5.7], "optB88-vdW": [-0.07, 0.0, 5.8, 5.7, 5.7], "RPBE": [0.02, 0.02, 5.8, 5.7, 5.7]}, {"step": "H2* → 2 H*", "times": "1/2", "rev-vdW-DF2": [-0.66, 0.42, 6.4, 7.2, 7.7], "r²SCAN+rVV10": [-0.99, 0.4, 6.6, 7.3, 7.8], "optB88-vdW": [-0.51, 0.43, 6.4, 7.1, 7.7], "RPBE": [-0.48, 0.53, 5.3, 6.2, 6.9], "bonds_at_the_saddle": "H–H 0.79 Å", "log10_prefactor": 10.9}, {"step": "cyclo[CCHCHCHCH]* + H* → (Cp)*", "times": "1/2", "values": "as above"}, {"step": "(Cp)* + H* → CpH*", "times": "1/2", "values": "as above"}, {"step": "CpH* → CpH(g)", "times": "1/2", "values": "as above"}]}]}, "competing_reactions": {"fastest_steps_of_each_reactant_and_ligand": {"IrCp(CO)2*": [{"step": "IrCp(CO)2* → Ir(CO)2* + (Cp)*", "values": "as above"}, {"step": "IrCp(CO)2* → IrCp(CO)* + CO*", "rev-vdW-DF2": [-0.2, 0.37, 10.7, 11.5, 12.0], "r²SCAN+rVV10": [0.07, 0.58, 8.3, 9.5, 10.4], "optB88-vdW": [-0.4, 0.0, 13.0, 13.1, 13.1], "RPBE": [-0.32, 0.0, 13.0, 13.1, 13.1], "bonds_at_the_saddle": "Ir–C 2.63 Å", "log10_prefactor": 14.7}, {"step": "IrCp(CO)2* → Ir(cyclo[CCHCHCHCH])(CO)2* + H*", "rev-vdW-DF2": [-0.31, 1.12, 4.7, 6.6, 8.0], "r²SCAN+rVV10": [-0.27, 1.37, 2.1, 4.5, 6.2], "optB88-vdW": [-0.41, 0.84, 7.7, 9.1, 10.1], "RPBE": [-0.57, 0.52, 11.1, 12.0, 12.5], "bonds_at_the_saddle": "C–H 1.45 Å", "log10_prefactor": 16.5}, {"step": "IrCp(CO)2* → IrCp(CO)2(g)", "rev-vdW-DF2": [2.42, 2.42, -5.2, -0.7, 2.5], "r²SCAN+rVV10": [3.06, 3.06, -11.9, -6.3, -2.3], "optB88-vdW": [2.03, 2.03, -1.0, 2.8, 5.4], "RPBE": [0.28, 0.28, 13.0, 13.1, 13.1], "log10_prefactor": 20.6}], "Si2Cl6*": [{"step": "Si2Cl6* → Si2Cl6(g)", "rev-vdW-DF2": [0.56, 0.56, 11.6, 12.4, 13.0], "r²SCAN+rVV10": [0.66, 0.66, 10.5, 11.5, 12.2], "optB88-vdW": [0.72, 0.72, 9.9, 11.0, 11.8], "RPBE": [-0.4, 0.0, 13.0, 13.1, 13.1], "log10_prefactor": 17.3}, {"step": "Si2Cl6* → SiCl2SiCl3* + Cl*", "rev-vdW-DF2": [-1.86, 0.68, 5.2, 6.4, 7.3], "r²SCAN+rVV10": [-2.12, 0.74, 4.5, 5.9, 6.8], "optB88-vdW": [-1.63, 0.72, 4.8, 6.1, 7.0], "RPBE": [-1.2, 1.11, 0.7, 2.7, 4.1], "bonds_at_the_saddle": "Si–Cl 2.25 Å", "log10_prefactor": 12.4}, {"step": "Si2Cl6* → 2 SiCl3*", "note": "Its top isn't a converged saddle, but is held where a learned potential's was.", "rev-vdW-DF2": [-2.55, 4.4, 5.8, 6.8], "r²SCAN+rVV10": [-2.87, 0.82, 3.8, 5.3, 6.4], "optB88-vdW": [-2.31, 0.82, 3.8, 5.3, 6.4], "RPBE": [-1.76, 1.14, 0.4, 2.5, 4.0], "log10_prefactor": 12.6}], "H2*": [{"step": "H2* → H2(g)", "rev-vdW-DF2": [0.06, 0.06, 11.8, 11.7, 11.6], "r²SCAN+rVV10": [0.07, 0.07, 11.6, 11.6, 11.5], "optB88-vdW": [0.07, 0.07, 11.7, 11.6, 11.6], "RPBE": [-0.02, 0.0, 12.6, 12.4, 12.2], "log10_prefactor": 12.2}, {"step": "H2* → 2 H*", "values": "as above"}], "(Cp)*": [{"step": "(Cp)* → cyclo[CCHCHCHCH]* + H*", "rev-vdW-DF2": [0.3, 0.99, 4.2, 5.8, 7.0], "r²SCAN+rVV10": [0.12, 1.14, 2.6, 4.5, 5.9], "optB88-vdW": [0.42, 1.01, 3.9, 5.6, 6.8], "RPBE": [0.39, 1.11, 2.9, 4.7, 6.1], "bonds_at_the_saddle": "C–H 1.54 Å", "log10_prefactor": 14.5}], "CO*": [{"step": "CO* → CO(g)", "values": "as above"}, {"step": "CO* → C* + O*", "rev-vdW-DF2": [1.82, 2.46, -13.0, -8.5, -5.4], "r²SCAN+rVV10": [1.65, 2.65, -15.1, -10.2, -6.8], "optB88-vdW": [1.86, 2.35, -11.9, -7.6, -4.6], "RPBE": [1.94, 2.48, -13.2, -8.7, -5.5], "bonds_at_the_saddle": "C–O 2.24 Å", "log10_prefactor": 13.1}]}, "the_precursor_alone": {"about": "One dose and purge of the precursor on the clean face at 400 °C, in rev-vdW-DF2's simulation.", "gases_given_off_less_taken_up_per_nm2": {"CO(g)": 21, "IrCp(CO)2(g)": -10, "CpH(g)": 4.6, "CH2CHCCH(g)": 1.8, "C2H2(g)": 0.65, "H2(g)": 0.044, "C2H4(g)": 0.0067}, "left_on_each_nm2": {"cyclo[CCHCHCHCH]*": 3.3, "C2*": 0.42, "CHCHCCH*": 0.3, "cyclo[CH(Si)CHCHCHCH]*": 0.22, "CHCHCHCCH*": 0.14, "Ir(cyclo[CCHCHCHCH])*": 0.056}, "one_of_its_routes": "1/2 IrSi(s) + IrCp(CO)2(g) → 1/2 Ir3Si(s) + 1/2 CpH(g) + 1/2 cyclo[CCHCHCHCH]* + 2 CO(g)", "steps": [{"step": "IrCp(CO)2(g) → IrCp(CO)2*", "values": "as above"}, {"step": "IrCp(CO)2* → Ir(CO)2* + (Cp)*", "values": "as above"}, {"step": "Ir(CO)2* → Ir(CO)* + CO*", "values": "as above"}, {"step": "Ir(CO)* + (Cp)* → IrCp(CO)*", "values": "as above"}, {"step": "IrCp(CO)* → Ir(Cp)* + CO*", "values": "as above"}, {"step": "Ir(Cp)* → Ir(cyclo[CCHCHCHCH])* + H*", "values": "as above"}, {"step": "Ir(cyclo[CCHCHCHCH])* → Ir* + cyclo[CCHCHCHCH]*", "values": "as above"}, {"step": "cyclo[CCHCHCHCH]* + H* → (Cp)*", "times": "1/2", "values": "as above"}, {"step": "(Cp)* + H* → CpH*", "times": "1/2", "values": "as above"}, {"step": "CpH* → CpH(g)", "times": "1/2", "values": "as above"}, {"step": "CO* → CO(g)", "times": "2", "values": "as above"}, {"step": "Ir* → Ir(s)", "values": "as above"}, {"step": "3/2 IrSi(s) → 1/2 Ir3Si(s) + Si*", "times": "1/3", "reaction_energy_eV": {"rev-vdW-DF2": 0.74, "r²SCAN+rVV10": 0.88, "optB88-vdW": 0.78, "RPBE": 0.75}}, {"step": "3 Ir(s) + Si* → Ir3Si(s)", "times": "1/3", "reaction_energy_eV": {"rev-vdW-DF2": -0.91, "r²SCAN+rVV10": -1.09, "optB88-vdW": -0.86, "RPBE": -0.95}}]}, "by_thermodynamics": {"about": "Each reactant's most favourable overall reaction by itself or with the film, whatever its rate, among the calculated solids and this network's gases, by rev-vdW-DF2's free energy at 300 °C.", "IrCp(CO)2": {"reaction": "2 IrSi(s) + IrCp(CO)2(g) → Ir3Si(s) + SiO2(s) + 23/4 C(s) + 5/4 CH4(g)", "electronic energy, and free energy at 200, 300 and 400 °C with each gas at 1 bar, in eV": {"rev-vdW-DF2": [-7.31, -6.77, -6.66, -6.54], "r²SCAN+rVV10": [-7.84, -7.29, -7.19, -7.07], "optB88-vdW": [-7.55, -7.01, -6.9, -6.78], "RPBE": [-5.24, -4.69, -4.59, -4.47]}, "agreement": "The functionals agree on the sign at 300 °C, where they differ by up to 2.60 eV, or 41% of its mean size."}, "Si2Cl6": {"reaction": "2 IrSi(s) + Si2Cl6(g) → 1/2 Ir4Si5(s) + 3/2 SiCl4(g)", "electronic energy, and free energy at 200, 300 and 400 °C with each gas at 1 bar, in eV": {"rev-vdW-DF2": [-0.34, -0.56, -0.59, -0.63], "r²SCAN+rVV10": [-0.44, -0.66, -0.7, -0.73], "optB88-vdW": [-0.28, -0.49, -0.53, -0.57], "RPBE": [-0.38, -0.59, -0.63, -0.67]}, "agreement": "The functionals agree on the sign at 300 °C, where they differ by up to 0.17 eV, or 28% of its mean size."}, "H2": "none"}, "decomposition_in_the_gas": {"method": "Single points in Gaussian bases in our DFT code, on PBE0-D3(BJ) structures, for the single steps that a search with the learned potential OrbMol-v2 found likeliest. Saddles have transition-state theory's rates, and bonds that break without one a ceiling, from rejoining at every collision. The rates are for 10 Pa of the vapour in 100 Pa of N2, and are forward ones alone, so less is lost where the products rejoin. Surfaces, chains and routes of several steps aren't counted, and can be far faster. Against 5 measured rates of silanes' and aluminium alkyls' eliminations at high pressure, the rates were off by a mean factor of 18.1 in ωB97M-V, 19.8 in PBE0-D3(BJ) and 86.0 in r²SCAN-D4. As free-energy barriers, in ωB97M-V, 8 differences between them of over 0.2 eV (0.68 on average) were 29% off, and 100% had the right sign. So ωB97M-V missed our pass mark (tenfold, with differences under 50% off and 85% right in sign). No transition metal's rate was checked, nor the slowing at low pressure. These rates aren't in the simulation.", "IrCp(CO)2": {"fastest_at_400_°C": "IrCp(CO)2 → IrCp(CO) + CO", "doubts": ["Some of these results are doubtful; see the notes after them."], "log10 of a ceiling on the calculated channels' forward rate per second at 200, 300 and 400 °C": {"ωB97M-V": [-11.3, -6.1, -2.4], "PBE0-D3(BJ)": [-14.3, -8.5, -4.5], "r²SCAN-D4": [-14.4, -8.6, -4.6], "ωB97M(2)": [-14.0, -8.3, -4.4], "CCSD(T)": [-12.7, -7.2, -3.4]}, "notes_on_the_results": {"doubts": ["The fastest channel, IrCp(CO)2 → IrCp(CO) + CO, needs a change of spin, so its real rate may be lower by many powers of ten."]}}, "Si2Cl6": {"fastest_at_400_°C": "Si2Cl6 → SiCl4 + SiCl2", "log10 of the calculated channels' forward rate per second at 200, 300 and 400 °C": {"ωB97M-V": [-7.2, -3.5, -1.0], "PBE0-D3(BJ)": [-7.7, -3.9, -1.3], "r²SCAN-D4": [-7.7, -4.0, -1.3], "ωB97M(2)": [-8.3, -4.4, -1.7], "CCSD(T)": [-8.8, -4.8, -2.1]}}, "H2": {"fastest_at_400_°C": "H2 → 2 H", "log10 of a ceiling on the calculated channels' forward rate per second at 200, 300 and 400 °C": {"ωB97M-V": [-39.8, -31.6, -25.8], "PBE0-D3(BJ)": [-38.0, -30.1, -24.5], "r²SCAN-D4": [-39.4, -31.3, -25.6], "ωB97M(2)": [-39.8, -31.6, -25.8], "CCSD(T)": [-40.2, -31.9, -26.1]}}}}, "simulated_growth": {"about": "Simulated every 25 °C. Growth is the metal's atoms a nm² in the last cycle, and counts from 0.15. It's unlimited, as in chemical vapour deposition, if it's over 30 or if a dose of the precursor by itself still deposits over a quarter as much after 200 to 1,900 s of it, on the shared steps, which lack any traps or routes that this cycle's add. That deposit may then still be changing, by tenfold or more. What one reactant deposits otherwise is named at about that share, and etching is a net loss of the metal. Such rates assume an endless supply of gas. Self-limited growth needn't be saturated, since the cycle may clear the residues that stop a reactant by itself. A window is where growth is self-limited, the metal's share of the deposit is within 9 at.% of the film's, the precursor doesn't go on depositing with its residues, and no foreign solid is named. One is named only if it's favoured at the end of every dose (in unlimited growth, of the precursor's), among the elements and the incomplete set of compounds, nearly all binary, that were calculated. The face also has to hold over one atom a nm² of each of its foreign elements, even if only in whole ligands, so a solid may be favoured within a window too. Of several, the one that gains most for each of its atoms is named, though another may be more stable. Where the cycles swing, and no solid passes that test in all of them, one that passes it in over half of them is named. Wherever growth passed those tests as self-limited, up to five cycles were also run with the precursor's dose 100 times as long, and likewise with that of any co-reactant with Al or Zn. The precursor's part of a deposit is its metal, and that co-reactant's is all the rest. Unless that part was then under 4.5 atoms a nm², or under 7.5 times the usual growth, whole runs followed with the dose 10 and 100 times as long, and one that swings gives its mean. A rise from one length to the next is steep if each usual dose's length adds over 0.15 atoms a nm², and over a quarter of the usual growth. Growth doesn't count as self-limited where that part passes 45 atoms a nm² (80 for the precursor on a metal, with a co-reactant of Si or B, or with one of Al or Zn where the precursor alone deposits under 0.15) with or after a steep rise, even if it then levels off. Where the hundredfold dose gave under 45, but over 13.5 and over 22.5 times the usual growth, a dose 1,000 times as long was run too, which counts only if its own rise is steep. All those runs start from the clean face, which a longer dose can poison sooner, so a rise can be missed. The amounts are given up to 400 °C, and not for the further runs. All four functionals put every checked deposition from a halide, a carbonyl or RuO4 too far uphill, by about half of its enthalpy's mean size, so a lack of growth, or etching, may be false even where they agree.", "doubt": "Any metal from the precursor by itself grows at this compound face's rates, though it would soon cover the face, so such growth may be false. As the precursor lands, a ligand already lets go of much of its hold on the metal, so its binding includes that, and its first barriers aren't those of the whole molecule. Whether a search finds such a form is partly chance, and can make similar precursors' binding differ by over 2 eV. The precursor's carbon has no sink in the model's main runs, so any that stays shuts the face, and limits the growth by assumption. A lack of deposition by the precursor alone, or a window's upper end, is therefore no sign that it's stable. In the other limit, if its carbon can also become graphite with no barrier, which may be too easy, the precursor alone first goes on depositing at 350 °C in rev-vdW-DF2. Only bare C atoms and chains become graphite, so any other fragments can jam the face, and delay that by over 100 K.", "rev-vdW-DF2": {"outcomes": {"50 to 250 °C": "no growth of IrSi", "275 °C": "self-limited growth, off the film's composition", "300 to 375 °C": "self-limited growth, off the film's composition, with solid C favoured", "400 to 425 °C": "self-limited growth, off the film's composition", "450 °C": "growth, off the film's composition; the deposit rises steeply with a longer dose of IrCp(CO)2, to several layers", "475 to 650 °C": "unlimited growth, off the film's composition, with solid C favoured"}, "°C": [100, 150, 200, 250, 300, 350, 400], "Ir in a cycle": [0, 0, 0, 0.049, 3.0, 6.3, 8.8], "Si in a cycle": [0, 0, 0.0072, 0.049, 0.45, 0.99, 1.1], "Ir from the precursor alone, with no sink for its carbon": [0, 0, 0.0075, 0.026, 0.0083, 0.082, 0.6], "Ir from the precursor alone, if its residues can form solids, and its carbon graphite, with no barrier": [0, 0, 0.0075, 0.026, 0.01, 0.3, 3.9], "atoms a nm² in a cycle with longer doses of IrCp(CO)2": {"275 °C": {"times as long": [1, 10, 100], "Ir": [0.66, 1.6, 8.4], "Si": [0.18, 0.19, 0.15]}, "400 °C": {"times as long": [1, 10, 100], "Ir": [8.8, 17, 70], "Si": [1.1, 1.1, 1.1]}}, "C left in broken ligands by its first dose": [11, 11, 10, 9.1, 7.4, 18, 21], "at_250_°C_where_the_cycles_give_no_growth": {"left_on_each_nm2": {"Ir(Cp)*": 2.9, "Cl*": 0.96, "cyclo[CH(Si)CHCHCHCH]*": 0.78}, "most_limiting_step": "Ir(cyclo[CCHCHCHCH])* → Ir* + cyclo[CCHCHCHCH]*, in the dose and purge of Si2Cl6. Its barrier on the bare face is 1.57 eV. Made ten times faster both ways, it raises the growth a few cycles later from 0.049 to 0.44, the most of 13 tried that pile up no residue. Over the last 20 of 200 more cycles the mean growth is 0.51 with that haste, and 0.049 without. It makes a bare adatom, which real growth may not need."}}, "r²SCAN+rVV10": {"outcomes": {"50 to 325 °C": "no growth of IrSi", "350 °C": "self-limited growth", "375 to 500 °C": "self-limited growth, off the film's composition", "525 °C": "growth, off the film's composition; the deposit rises steeply with a longer dose of IrCp(CO)2, to several layers", "550 to 650 °C": "unlimited growth, off the film's composition, with solid C favoured"}, "°C": [100, 150, 200, 250, 300, 350, 400], "Ir in a cycle": [0, 0, 0, 0, 0.018, 0.15, 3.9], "Si in a cycle": [0, 0, 0, 0.0088, 0.014, 0.15, 0.91], "Ir from the precursor alone, with no sink for its carbon": [0, 0, 0, 0.0099, 0.0091, 0.015, 0.0093], "Ir from the precursor alone, if its residues can form solids, and its carbon graphite, with no barrier": [0, 0, 0, 0.0099, 0.0091, 0.025, 0.44], "atoms a nm² in a cycle with longer doses of IrCp(CO)2": {"350 °C": {"times as long": [1, 10, 100], "Ir": [0.15, 0.4, 8.5], "Si": [0.15, 0.39, 0.41]}}, "still_changing_in_the_last_cycle": "300 °C", "where_the_layer_swings_from_cycle_to_cycle_so_that_the_last_ones'_mean_is_given": "325 °C", "C left in broken ligands by its first dose": [6.9, 7.6, 8.4, 9.2, 6.8, 4.7, 8.8], "at_325_°C_where_the_cycles_give_no_growth": {"left_on_each_nm2": {"Ir(Cp)*": 3.2, "cyclo[CH(Si)CHCHCHCH]*": 1.5, "H*": 0.84}}}, "optB88-vdW": {"outcomes": {"50 to 225 °C": "no growth of IrSi", "250 °C": "self-limited growth, off the film's composition", "275 to 325 °C": "self-limited growth, off the film's composition, with solid C favoured", "350 to 375 °C": "self-limited growth, off the film's composition", "400 °C": "self-limited growth, off the film's composition, with solid C favoured", "425 °C": "self-limited growth, off the film's composition", "450 to 475 °C": "growth, off the film's composition; the deposit rises steeply with a longer dose of IrCp(CO)2, to several layers", "500 to 650 °C": "unlimited growth, off the film's composition, with solid C favoured"}, "°C": [100, 150, 200, 250, 300, 350, 400], "Ir in a cycle": [0, 0, 0, 0.68, 3.4, 7.3, 8.8], "Si in a cycle": [0, 0, 0.0088, 0.12, 0.65, 1.5, 1.7], "Ir from the precursor alone, with no sink for its carbon": [0, 0, 0.011, 0.015, 0, 0.029], "Ir from the precursor alone, if its residues can form solids, and its carbon graphite, with no barrier": [0, 0, 0.011, 0.015, 0.005, 0.26, 2.2], "atoms a nm² in a cycle with longer doses of IrCp(CO)2": {"250 °C": {"times as long": [1, 10, 100], "Ir": [0.68, 1.3, 5.7], "Si": [0.12, 0.12, 0.11]}}, "C left in broken ligands by its first dose": [13, 13, 8.4, 2.8, 7.9, 19, 18], "at_225_°C_where_the_cycles_give_no_growth": {"left_on_each_nm2": {"Cl*": 4.8, "Ir(Cp)*": 3.0, "H*": 0.17}, "most_limiting_step": "Ir(cyclo[CCHCHCHCH])* → Ir* + cyclo[CCHCHCHCH]*, in the dose and purge of Si2Cl6. Its barrier on the bare face is 1.45 eV. Made ten times faster both ways, it raises the growth a few cycles later from 0.053 to 0.2, the most of 17 tried that pile up no residue. Over the last 20 of 200 more cycles the mean growth is 0.2 with that haste, and 0.053 without. It makes a bare adatom, which real growth may not need."}}, "RPBE": {"outcomes": {"50 to 300 °C": "no growth of IrSi", "325 to 375 °C": "no growth of IrSi, with solid C favoured", "400 to 425 °C": "unlimited growth, off the film's composition, with solid C favoured", "450 to 650 °C": "unlimited growth, off the film's composition"}, "°C": [100, 150, 200, 250, 300, 350, 400], "Ir in a cycle": [0, 0, 0, 0, 0, 0.031, 0.22], "Si in a cycle": [0, 0, 0, 0, 0, 0, 0], "Ir from the precursor alone, with no sink for its carbon": [0, 0, 0, 0, 0, 0.018, 0.069], "Ir from the precursor alone, if its residues can form solids, and its carbon graphite, with no barrier": [0, 0, 0, 0, 0, 0.014, 0.045], "still_changing_in_the_last_cycle": "375 °C", "C left in broken ligands by its first dose": [1.3, 1.0, 0.59, 0.095, 0.054, 0.15, 0.35], "at_375_°C_where_the_cycles_give_no_growth": {"left_on_each_nm2": {"Ir(Cp)*": 0.54}}}, "rev-vdW-DF2, if every adsorbate crowds every other": {"50 to 75 °C": "no growth of IrSi", "100 °C": "no growth of IrSi, with solid C favoured", "125 °C": "no growth of IrSi", "150 to 175 °C": "no growth of IrSi, with solid C favoured", "200 to 250 °C": "no growth of IrSi", "275 °C": "no growth of IrSi, with solid C favoured", "300 to 375 °C": "self-limited growth, off the film's composition, with solid C favoured", "400 to 425 °C": "self-limited growth, off the film's composition", "450 to 475 °C": "growth, off the film's composition; the deposit rises steeply with a longer dose of IrCp(CO)2, to several layers", "500 to 650 °C": "unlimited growth, off the film's composition, with solid C favoured"}, "rev-vdW-DF2, if a metal atom can join or leave the film with one halogen, as at a kink": {"50 to 250 °C": "no growth of IrSi", "275 °C": "self-limited growth, off the film's composition", "300 to 375 °C": "self-limited growth, off the film's composition, with solid C favoured", "400 to 425 °C": "self-limited growth, off the film's composition", "450 °C": "growth, off the film's composition; the deposit rises steeply with a longer dose of IrCp(CO)2, to several layers", "475 to 650 °C": "unlimited growth, off the film's composition, with solid C favoured"}}, "one_simulated_cycle": {"about": "Cycle 40 of rev-vdW-DF2's simulation at 350 °C, on each nm². Only the largest amounts are given.", "doses": [{"dose": "IrCp(CO)2", "gases_given_off_less_taken_up": {"CO(g)": 13, "IrCp(CO)2(g)": -6.3, "CpH(g)": 3.0, "CH2CHCCH(g)": 0.38, "C2H2(g)": 0.094}, "left_after_its_purge": {"cyclo[CCHCHCHCH]*": 2.9, "Ir(cyclo[CCHCHCHCH])*": 0.28, "CHCHCCH*": 0.19, "CHCHCHCCH*": 0.099, "Cl*": 0.085, "CHCHCH*": 0.073}, "change_in_solids": {"Ir(s)": 6.1, "Ir3Si(s)": -0.028}}, {"dose": "Si2Cl6", "gases_given_off_less_taken_up": {"Si2Cl6(g)": -0.49, "CpH(g)": 0.049, "C2H2(g)": 0.036, "CH2CHCCH(g)": 0.0089}, "left_after_its_purge": {"Cl*": 3.0, "cyclo[CCHCHCHCH]*": 2.7, "CHCHCCH*": 0.35, "Ir(cyclo[CCHCHCHCH])*": 0.28, "CHCHCHCCH*": 0.092, "C2*": 0.081}, "change_in_solids": {"Ir(s)": -3.0, "Ir3Si(s)": 0.99}}, {"dose": "H2", "gases_given_off_less_taken_up": {"H2(g)": -5.2, "HCl(g)": 3.0, "CpH(g)": 2.5, "C2H4(g)": 0.39, "CH3CHCH2(g)": 0.35, "CH4(g)": 0.011}, "left_after_its_purge": {"CHCHCCH*": 0.36, "cyclo[CCHCHCHCH]*": 0.12, "Cl*": 0.085, "CHCHCH*": 0.051}, "change_in_solids": {"Ir(s)": 0.25}}]}, "simulated_window_up_to_400_°C": {"rev-vdW-DF2": "none", "r²SCAN+rVV10": "350 °C", "optB88-vdW": "none", "RPBE": "none", "agreement": "The functionals disagree on whether there is one.", "rev-vdW-DF2, if every adsorbate crowds every other": "none", "rev-vdW-DF2, if a metal atom can join or leave the film with one halogen, as at a kink": "none", "what the precursor's own deposition leaves of each window if its carbon can also become graphite with no barrier": {"r²SCAN+rVV10": "350 °C"}, "self-limited growth, without the window's other conditions": {"rev-vdW-DF2": "275 to 400 °C", "r²SCAN+rVV10": "350 to 400 °C", "optB88-vdW": "250 to 400 °C", "RPBE": "none"}}}